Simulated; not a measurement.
{"formula": "Ca2IrO4", "space_group": "I4_1/acd", "property": "electric field gradients and quadrupole couplings", "method": {"name": "r²SCAN", "program": "dft", "known_error": "These runs use the DFT code's usual PAW data, as the ground state did."}, "notes": ["The gradients are for atoms at rest. Vzz is the tensor's principal value of largest size. A coupling is the size of eQVzz/h, for the isotope's tabulated quadrupole moment Q (Stone, IAEA, INDC(NDS)-0833, 2021). A site's number counts its element's sites in the structure's order.", "Spin–orbit coupling is left out, which can move the gradients at and beside Ir. In our tests it moved some heavy elements' by next to nothing, and Bi's in Bi₂Se₃ by over half.", "The gradients are those of the magnetic state, whose order, uneven filling of the orbitals or slight distortion can give a site a gradient or an asymmetry that the structure's symmetry forbids. Where it makes a site's atoms differ, the largest is given. An NQR line leaves out the hyperfine field of that order, which would split it.", "The gradient at Ir depends on how its open d shell is filled, which spin–orbit coupling, left out here, can change. In our tests on four salts of Fe with nearly degenerate d orbitals, the splittings were mostly 1.6 to 3 times too large.", "The remaining notes are on the crystal's structure and ground state.", "Without a U, r²SCAN can turn an insulating oxide or halide with moments into a metal.", "The magnetic orders were compared without spin–orbit coupling, which is strong on Ir, and can change which is lowest.", "r²SCAN can give a metal moments that are too large, or that the real one lacks, and can choose the wrong order."], "caution": "Some of these results are doubtful; see the notes after them.", "structure": {"origin_choice": 2, "cell": {"a": 5.34, "c": 24.76}, "sites": [["Ca", "16d", 0, 0.25, 0.0491], ["Ir", "8a", 0, 0.25, 0.375], ["O", "16d", 0, 0.25, 0.2923], ["O", "16f", 0.1775, 0.4275, 0.125]], "relaxed_in": "r²SCAN", "starting_structure": "a guess, made by putting other elements into another crystal's structure, and relaxing or resizing it with learned potentials"}, "values": {"sites": {"Ca": {"Vzz_1e21_V_per_m2": -5.5, "asymmetry": 0.64, "isotope": "43Ca", "quadrupole_coupling_size_MHz": 5.43, "highest_NQR_line_MHz": 1.11}, "Ir": {"Vzz_1e21_V_per_m2": 16.3, "asymmetry": 0.0, "Vzz_axis": "along c (towards a neighbouring O)", "isotope": "191Ir", "quadrupole_coupling_size_MHz": 323, "highest_NQR_line_MHz": 161}, "O1": {"Vzz_1e21_V_per_m2": 7.21, "asymmetry": 0.02, "isotope": "17O", "quadrupole_coupling_size_MHz": 4.46, "highest_NQR_line_MHz": 1.34}, "O2": {"Vzz_1e21_V_per_m2": 11.2, "asymmetry": 0.22, "isotope": "17O", "quadrupole_coupling_size_MHz": 6.93, "highest_NQR_line_MHz": 2.06}}}, "ground_state": {"method": "r²SCAN", "program": "dft", "energy_above_hull_meV_per_atom": 75, "magnetic_order": "ferromagnetic", "kind_of_order_is_decided_in_this_method": false}, "notes_on_the_results": {"notes": ["At Ir, a coarser mesh of k-points changes the gradient by 14%.", "By Löwdin's projections in the DFT code, Ir's d orbitals hold 7.04 electrons, and dxy + dx²−y² − (dxz + dyz)/2 − dz² is +0.12, with z along the axis of Vzz. These counts move charge from anions to cations, so they compare only between sites with like neighbours, and to about 0.03 electron. A positive imbalance makes Vzz more positive, but uneven p orbitals, which aren't counted, often outweigh it.", "The gradient at Ir is less sure than the known error says.", "At Ca, O1 and O2, a coarser mesh of k-points may change the gradient by up to a quarter, or by 0.04 × 10²¹ V/m² where it is small.", "The remaining notes are on the crystal's structure and ground state.", "Another structure of this formula, one from OQMD in space group Cmmm, lies 39 meV per atom below the crystal.", "Another structure of this formula, one from the Materials Project in space group P-62m, lies 32 meV per atom below the crystal.", "The magnetic order is undecided, since the lowest states are too close to rank with confidence.", "The Ir ions lie on a symmetry axis and, by a rough count from the net moment, may have their d level partly filled. Uniform strains that split it led to no clearly lower state, but no run started from a Jahn–Teller distortion that alternates from ion to ion. So r²SCAN could have missed a gap that needs such a distortion, or an order of the orbitals or charges.", "The ground state's Fermi level lies about 0.8 eV below a gap of about 1.3 eV, with 4 holes between them for every 28 atoms."]}, "run_times": {"this_property": ["r²SCAN single point with electric field gradients (28 atoms, 392 k-points, spin-polarised): 4.1 min on 4 vCPUs (Intel Xeon).", "r²SCAN single point with electric field gradients on a coarser k-mesh as a check (28 atoms, 144 k-points, spin-polarised): 73 s on 4 vCPUs (Intel Xeon).", "r²SCAN single point (28 atoms, 256 k-points, spin-polarised): 43 s on 16 vCPUs (AMD EPYC).", "Together these used 33 vCPU-minutes."]}}